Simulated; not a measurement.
{"series": "Permittivity and gap: rutile TiO₂ with 1 Zr for Ti in 8 formula units, as a (101) film clamped to the lattice of an electrode", "what_changes": "the electrode", "about": "These values are gathered from the members' own records, and the series may have further members that aren't given here. A pair of members is compared in the methods that have both. The methods disagree on it if two put it in opposite orders, each by more than any stated margin, and it's otherwise too close to tell if one is within that margin. Signs are counted likewise. A percentage is null where the mean size is within the margin. Agreement between methods doesn't show that they're right.", "quantities": [{"quantity": "1000 over the static permittivity normal to the film", "methods_and_checks": ["DFT in VASP at 0 K, in small ordered cells, from structures that the learned potential PET-MAD proposed. Each functional has its own relaxations. A ferroelectric cell's permittivity is that of one frozen domain. So a dopant or strain that makes it more polar can lower it here, and yet raise it at room temperature, by bringing the Curie point nearer. No such permittivity has a check against measurements. Of the checks against measurements that bear on such cells, r²SCAN+rVV10 passed 1 and missed 4, as the members' records say. It missed the check of changes with doping and alloying. A doped cell is one arrangement in one shape of cell, either of which can decide the sign of a change. Undoped rutile TiO₂ is much too soft here. Its permittivity in r²SCAN+rVV10 is about 270 along a and 440 along c, against a measured 90 and 167 at room temperature, and 115 and 251 at 4 K (Samara and Peercy). So it probably turns polar too readily with strain or dopants. In PBEsol even the stress-free crystal distorts, by its vibration at (½, ½, ¼), which the real one doesn't."], "members": [{"member": "IrO₂", "note": "Its own record lists a doubt.", "r²SCAN+rVV10": 3.0, "LDA": 3.0}, {"member": "MoO₂", "note": "By formal charges, its ions' shifts give a polarisation in µC/cm² of 8.7 in r²SCAN+rVV10, 9.5 in PBEsol and 6.8 in the LDA. Its own record lists a doubt.", "r²SCAN+rVV10": 7.2, "PBEsol": 6.4, "LDA": 7.2}, {"member": "RuO₂", "note": "By formal charges, its ions' shifts give a polarisation in µC/cm² of 0 in r²SCAN+rVV10, 0 in PBEsol and 2.7 in the LDA. Its own record lists a doubt.", "r²SCAN+rVV10": 2.6, "LDA": 2.8}, {"member": "SnO₂", "note": "By formal charges, its ions' shifts give a polarisation in µC/cm² of 6.3 in r²SCAN+rVV10, 7.4 in PBEsol and 5.7 in the LDA. Its own record lists a doubt.", "r²SCAN+rVV10": 6.8, "PBEsol": 7.9, "LDA": 7.6}]}, {"quantity": "1000 over the mean static permittivity", "methods_and_checks": ["DFT in VASP at 0 K, in small ordered cells, from structures that the learned potential PET-MAD proposed. Each functional has its own relaxations. A ferroelectric cell's permittivity is that of one frozen domain. So a dopant or strain that makes it more polar can lower it here, and yet raise it at room temperature, by bringing the Curie point nearer. No such permittivity has a check against measurements. Of the checks against measurements that bear on such cells, r²SCAN+rVV10 passed 1 and missed 4, as the members' records say. It missed the check of changes with doping and alloying. A doped cell is one arrangement in one shape of cell, either of which can decide the sign of a change. Undoped rutile TiO₂ is much too soft here. Its permittivity in r²SCAN+rVV10 is about 270 along a and 440 along c, against a measured 90 and 167 at room temperature, and 115 and 251 at 4 K (Samara and Peercy). So it probably turns polar too readily with strain or dopants. In PBEsol even the stress-free crystal distorts, by its vibration at (½, ½, ¼), which the real one doesn't."], "members": [{"member": "IrO₂", "note": "Its own record lists a doubt.", "r²SCAN+rVV10": 4.8, "PBEsol": 4.2, "LDA": 4.5}, {"member": "MoO₂", "note": "By formal charges, its ions' shifts give a polarisation in µC/cm² of 8.7 in r²SCAN+rVV10, 9.5 in PBEsol and 6.8 in the LDA. Its own record lists a doubt.", "r²SCAN+rVV10": 6.6, "PBEsol": 6.3, "LDA": 5.8}, {"member": "RuO₂", "note": "By formal charges, its ions' shifts give a polarisation in µC/cm² of 0 in r²SCAN+rVV10, 0 in PBEsol and 2.7 in the LDA. Its own record lists a doubt.", "r²SCAN+rVV10": 4.4, "LDA": 4.4}, {"member": "SnO₂", "note": "By formal charges, its ions' shifts give a polarisation in µC/cm² of 6.3 in r²SCAN+rVV10, 7.4 in PBEsol and 5.7 in the LDA. Its own record lists a doubt.", "r²SCAN+rVV10": 6.8, "PBEsol": 9.5, "LDA": 7.7}]}, {"quantity": "the permittivity between fields of ±1 MV/cm normal to the film", "methods_and_checks": ["DFT in VASP at 0 K, in small ordered cells, from structures that the learned potential PET-MAD proposed. Each functional has its own relaxations. Of the checks against measurements that bear on such cells, r²SCAN+rVV10 passed none and missed 1, as the members' records say. A doped cell is one arrangement in one shape of cell, either of which can decide the sign of a change."], "members": [{"member": "IrO₂", "note": "Its own record lists a doubt.", "r²SCAN+rVV10": 262.0, "PBEsol": 312.0, "LDA": 231.0}, {"member": "MoO₂", "note": "Its own record lists a doubt.", "r²SCAN+rVV10": 137.0, "PBEsol": 150.0, "LDA": 144.0}, {"member": "RuO₂", "note": "Its own record lists a doubt.", "r²SCAN+rVV10": 263.0, "PBEsol": 316.0, "LDA": 235.0}, {"member": "SnO₂", "note": "Its own record lists a doubt.", "r²SCAN+rVV10": 142.0, "PBEsol": 126.0, "LDA": 132.0}], "agreement": {"margin": 7.0, "all methods": {"on_each_member's_sign": {"agree": 4, "disagree": 0}, "on_each_pair's_order": {"agree": 4, "disagree": 0, "too_close_to_tell": 2}}, "PBEsol against r²SCAN+rVV10": {"on_each_member's_sign": {"agree": 4, "disagree": 0}, "on_each_pair's_order": {"agree": 4, "disagree": 0, "too_close_to_tell": 2}, "mean_difference": 25.0, "mean_absolute_difference_as_percent_of_the_mean_size": 16.4, "mean_absolute_difference_in_changes_between_members_as_percent_of_their_mean_size": 49.0}, "LDA against r²SCAN+rVV10": {"on_each_member's_sign": {"agree": 4, "disagree": 0}, "on_each_pair's_order": {"agree": 4, "disagree": 0, "too_close_to_tell": 2}, "mean_difference": -15.5, "mean_absolute_difference_as_percent_of_the_mean_size": 9.5, "mean_absolute_difference_in_changes_between_members_as_percent_of_their_mean_size": 26.5}}}, {"quantity": "the gap, in eV", "methods_and_checks": ["DFT in VASP at 0 K, in small ordered cells, from structures that the learned potential PET-MAD proposed. Each functional has its own relaxations, but for the hybrids and any G₀W₀, which are on the r²SCAN+rVV10 structures. Of the checks against measurements that bear on such cells, HSE06 passed 1 and missed none, as the members' records say. A doped cell is one arrangement in one shape of cell, either of which can decide the sign of a change."], "members": [{"member": "IrO₂", "note": "Its own record lists a doubt.", "r²SCAN+rVV10": 2.34, "PBEsol": 1.97, "LDA": 1.94, "HSE06": 3.54, "dielectric-dependent hybrid": 3.2}, {"member": "MoO₂", "note": "Its own record lists a doubt.", "r²SCAN+rVV10": 2.48, "PBEsol": 2.15, "LDA": 2.07, "HSE06": 3.66, "dielectric-dependent hybrid": 3.44}, {"member": "RuO₂", "note": "Its own record lists a doubt.", "r²SCAN+rVV10": 2.34, "PBEsol": 1.97, "LDA": 1.94, "HSE06": 3.54, "dielectric-dependent hybrid": 3.2}, {"member": "SnO₂", "note": "Its own record lists a doubt.", "r²SCAN+rVV10": 2.49, "PBEsol": 2.21, "LDA": 2.11, "HSE06": 3.67, "dielectric-dependent hybrid": 3.46}], "agreement": {"margin": 0.02, "all methods": {"on_each_member's_sign": {"agree": 4, "disagree": 0}, "on_each_pair's_order": {"agree": 4, "disagree": 0, "too_close_to_tell": 2}}, "PBEsol against r²SCAN+rVV10": {"on_each_member's_sign": {"agree": 4, "disagree": 0}, "on_each_pair's_order": {"agree": 4, "disagree": 0, "too_close_to_tell": 2}, "mean_difference": -0.338, "mean_absolute_difference_as_percent_of_the_mean_size": 14.0, "mean_absolute_difference_in_changes_between_members_as_percent_of_their_mean_size": 52.5}, "LDA against r²SCAN+rVV10": {"on_each_member's_sign": {"agree": 4, "disagree": 0}, "on_each_pair's_order": {"agree": 4, "disagree": 0, "too_close_to_tell": 2}, "mean_difference": -0.398, "mean_absolute_difference_as_percent_of_the_mean_size": 16.5, "mean_absolute_difference_in_changes_between_members_as_percent_of_their_mean_size": 15.3}, "HSE06 against r²SCAN+rVV10": {"on_each_member's_sign": {"agree": 4, "disagree": 0}, "on_each_pair's_order": {"agree": 4, "disagree": 0, "too_close_to_tell": 2}, "mean_difference": 1.19, "mean_absolute_difference_as_percent_of_the_mean_size": 49.3, "mean_absolute_difference_in_changes_between_members_as_percent_of_their_mean_size": 13.6}, "dielectric-dependent hybrid against r²SCAN+rVV10": {"on_each_member's_sign": {"agree": 4, "disagree": 0}, "on_each_pair's_order": {"agree": 4, "disagree": 0, "too_close_to_tell": 2}, "mean_difference": 0.913, "mean_absolute_difference_as_percent_of_the_mean_size": 37.8, "mean_absolute_difference_in_changes_between_members_as_percent_of_their_mean_size": 72.9}}}]}